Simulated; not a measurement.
{"formula": "Ca3AgAu4", "space_group": "P4/mmm", "property": "electric field gradients and quadrupole couplings", "method": {"name": "r²SCAN", "program": "dft", "known_error": "These runs use's own PAW data, which differ from the ground state's."}, "notes": ["The gradients are for atoms at rest. Vzz is the tensor's principal value of largest size. A coupling is the size of eQVzz/h, for the isotope's tabulated quadrupole moment Q (Stone, IAEA, INDC(NDS)-0833, 2021). A site's number counts its element's sites in the structure's order.", "Spin–orbit coupling is left out, which can move the gradients at and beside Au. In our tests it moved some heavy elements' by next to nothing, and Bi's in Bi₂Se₃ by over half."], "caution": "Some of these results are doubtful; see the notes after them.", "structure": {"cell": {"a": 4.966, "c": 7.104}, "sites": [["Ca", "1a", 0, 0, 0], ["Ca", "1b", 0, 0, 0.5], ["Ca", "1c", 0.5, 0.5, 0], ["Ag", "1d", 0.5, 0.5, 0.5], ["Au", "4i", 0, 0.5, 0.2575]], "relaxed_in": "r²SCAN", "starting_structure": "a calculated one from the Alexandria database"}, "values": {"sites": {"Ca1": {"Vzz_1e21_V_per_m2": null}, "Ca2": {"Vzz_1e21_V_per_m2": 0.63, "asymmetry": 0.0, "isotope": "43Ca", "quadrupole_coupling_size_MHz": 0.619, "highest_NQR_line_MHz": 0.133}, "Ca3": {"Vzz_1e21_V_per_m2": -0.43, "asymmetry": 0.0, "isotope": "43Ca", "quadrupole_coupling_size_MHz": 0.422, "highest_NQR_line_MHz": 0.09}, "Ag": {"Vzz_1e21_V_per_m2": null}, "Au": {"Vzz_1e21_V_per_m2": 10.9, "asymmetry": 0.94, "Vzz_axis": "at right angles to c", "isotope": "197Au", "quadrupole_coupling_size_MHz": 145, "highest_NQR_line_MHz": 82.3}}}, "ground_state": {"method": "r²SCAN", "program": "dft", "energy_above_hull_meV_per_atom": 67, "magnetic_order": "none"}, "notes_on_the_results": {"notes": ["In 10²¹ V/m², Vzz comes out as −0.1 (asymmetry 0.00) at Ca1 and +0.04 (asymmetry 0.00) at Ag. That isn't given as a value, since it changes much with the k-points.", "By Löwdin's projections in the DFT code, Au's d orbitals hold 9.73 electrons, and dxy + dx²−y² − (dxz + dyz)/2 − dz² is +0.02, with z along the axis of Vzz. These counts move charge from anions to cations, so they compare only between sites with like neighbours, and to about 0.03 electron. A positive imbalance makes Vzz more positive, but uneven p orbitals, which aren't counted, often outweigh it.", "The gradient at Au is less sure than the known error says. Those of linear gold(I) were 11 to 38% too small, and those of square-planar gold(III) up to 1.9 mm/s off, most of all where the measured one is near zero.", "At Ca2 and Ca3, a coarser mesh of k-points may change the gradient by up to a quarter, or by 0.04 × 10²¹ V/m² where it is small.", "Where the asymmetry is near 1, Vzz's sign and axis say little."]}, "run_times": {"this_property": ["r²SCAN single point with electric field gradients (8 atoms, 2,268 k-points): 83 s on 4 vCPUs (Intel Xeon).", "r²SCAN single point with electric field gradients on a coarser k-mesh as a check (8 atoms, 1,134 k-points): 53 s on 4 vCPUs (Intel Xeon).", "r²SCAN single point (8 atoms, 490 k-points): 17 s on 4 vCPUs (AMD EPYC).", "Together these used 10 vCPU-minutes."]}}